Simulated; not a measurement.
{"formula": "Ba3Y3MgSe8", "space_group": "R-3m", "property": "Bader charges", "method": {"name": "r²SCAN+rVV10, with Bader's analysis of the density", "program": "our DFT code", "known_error": "In our tests on over 100 crystals, our DFT code's and VASP's mean charges of an element differed by 0.01 e in the median, and by about 0.3 e at most, in perchlorates, where our DFT code's match a calculation with all the electrons."}, "notes": ["A Bader charge is not an oxidation state: in a salt it's usually smaller, and in an alloy it also counts how the atoms share the space.", "Our own script averages the atoms' charges, and gives any maximum of the density on a bond between two like atoms of a non-metal or metalloid to those atoms.", "Electrons between the atoms, as in an electride, count as an atom's unless the density has a maximum there."], "values": {"mean_charges_e": {"Ba": 1.36, "Y": 1.93, "Mg": 1.69, "Se": -1.45}, "mean_basin_volumes_Å3": {"Ba": 27.9, "Y": 15.6, "Mg": 6.6, "Se": 38.4}}, "structure": {"cell": {"a": 8.344, "c": 22.294}, "sites": [["Ba", "9d", 0.5, 0, 0.5], ["Y", "9e", 0.5, 0, 0], ["Mg", "3a", 0, 0, 0], ["Se", "6c", 0, 0, 0.2618], ["Se", "18h", 0.1648, 0.8352, 0.0693]], "relaxed_in": "r²SCAN+rVV10", "starting_structure": "a calculated one from the Alexandria database"}, "ground_state": {"method": "r²SCAN+rVV10", "program": "our DFT code", "energy_above_hull_meV_per_atom": 77, "magnetic_order": "none"}, "notes_on_the_results": {"notes": ["The remaining notes are on the crystal's structure and ground state.", "The ground state's Fermi level lies about 0.6 eV above a gap of about 1.5 eV, with 1 electron between them for every 15 atoms."]}, "run_times": {"this_property": ["Our DFT code, r²SCAN+rVV10 single point with Bader charges (15 atoms, 6×6×6 k-mesh): 22 s on 16 vCPUs (AMD EPYC)."]}}